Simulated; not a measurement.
{"formula": "La2MnFeO6", "space_group": "P-1", "property": "band gap and magnetic moments under pressure", "method": {"name": "r²SCAN+U (U = 1.7 eV on Mn and 2.5 eV on Fe), from cells of slightly less and more volume with the shape and atoms relaxed, at 0 K", "program": "dft", "known_error": "In our tests of r²SCAN on nine mostly stiff crystals without moments, the gap's dE/d ln V was on average 1.0 eV from the measured one and its dE/dP 7 meV per GPa, though a soft crystal's error per GPa can be many times that, and those tests say nothing of a magnet's slopes."}, "notes": ["The remaining notes are on the crystal's structure and ground state.", "The crystal's structure is within 0.1 Å of space group R-3.", "In our tests on oxides, the gap in r²SCAN with a U missed measured ones by 0.5 eV on average, and was about as often too wide as too narrow.", "r²SCAN+U can choose the wrong magnetic order, or give one to a crystal that really has none."], "caution": "Some of these results are doubtful; see the notes after them.", "values": {"gap_slope_with_pressure_meV_per_GPa": null, "gap_slope_with_log_volume_eV": null, "least_direct_gap_slope_with_log_volume_eV": null, "log_moment_slope_with_log_volume": 0.18, "hydrostatic_bulk_modulus_GPa": 168}, "structure": {"cell": {"a": 5.436, "b": 5.448, "c": 5.497, "alpha": 61.3, "beta": 61.51, "gamma": 62.11}, "sites": [["La", "2i", 0.2506, 0.2495, 0.2498], ["Mn", "1a", 0, 0, 0], ["Fe", "1h", 0.5, 0.5, 0.5], ["O", "2i", 0.1697, 0.77, 0.3081], ["O", "2i", 0.2391, 0.695, 0.8281], ["O", "2i", 0.3077, 0.1795, 0.7654]], "relaxed_in": "r²SCAN+U (U = 1.7 eV on Mn and 2.5 eV on Fe)", "starting_structure": "a calculated one from the Open Quantum Materials Database"}, "ground_state": {"method": "r²SCAN+U", "program": "dft", "energy_above_hull_meV_per_atom": 44, "band_gap_eV": 0.6, "magnetic_order": "ferromagnetic", "kind_of_order_is_decided_in_this_method": false}, "notes_on_the_results": {"notes": ["With 2% less and more volume (steps of 0.02 in ln V), and the shape and atoms relaxed, in the same magnetic order, the pressure changes by +3.54 and −3.18 GPa, which is a bulk modulus of 168 GPa. Each 1% of volume changes a by 0.36%, b by 0.36% and c by 0.41%, and the angles too.", "The r²SCAN+U gap changes by +23 meV when squeezed and by −6 meV when stretched. Those make no single slope. The squeezed side alone gives a dE/d ln V of −1.15 eV and the stretched side −0.31, and neither counts as a result.", "The least direct gap changes by −79 meV when squeezed and by −2 meV when stretched. Those make no single slope. The squeezed side alone gives a dE/d ln V of 3.94 eV and the stretched side −0.10, and neither counts as a result.", "The integral of the spin density's size, which is 0.74 μB per atom, changes by −0.35% when squeezed and by +0.37% when stretched, so d ln m/d ln V is 0.18. The net moment doesn't change.", "The remaining notes are on the crystal's structure and ground state.", "Started from a learned potential's guess instead, DFT relaxes the crystal into another form, with space group C2/m and 12.24 Å³ per atom, which is 23 meV per atom lower, and which the energy above the hull doesn't count."]}, "run_times": {"this_property": ["r²SCAN+U relaxation in a fixed cell, 11 runs (10 atoms, 7×7×7 k-mesh, spin-polarised): from 38 s (1 step) to 3.1 min (6 steps) on 16 vCPUs (Intel Xeon), summing to 22 min.", "r²SCAN+U single point with band energies, 3 runs (10 atoms, 7×7×7 k-mesh, spin-polarised): from 19 s (bands at 128 k-points) to 59 s (bands at 158 k-points) on 16 vCPUs (Intel Xeon), summing to 2.0 min.", "Together these used 6.4 vCPU-hours."]}}